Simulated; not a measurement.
{"formula": "Sc4Ni2RuIn", "space_group": "R-3m", "property": "relaxed structure and formation energy", "method": {"name": "r²SCAN", "program": "dft", "known_error": "On magnetic metals in our tests, it missed measured formation enthalpies by 0.08 eV per atom and volumes by 2% on average. Its competing phases and elements may have used any of our builds. Put on one zero, their energies agreed within 0.13 meV per atom in nine of ten, but about one magnetic run in fifty ended in another state."}, "notes": ["A learned potential took the relaxation's first steps, and DFT finished it. No distortion of lower symmetry was looked for, except any that an order of spins or orbitals brings, so the crystal may be unstable against one.", "The hull is built from a list of measured and predicted phases of these elements, in the same method. Most of those were relaxed by a learned potential and then loosely by DFT, which in a few left the potential's cell as it was.", "In our tests the cohesive energies of 22 transition metals missed by 0.4 eV per atom on average, and a compound carries its elements' errors in proportion.", "The states at the Fermi level are averaged over about 0.1 eV.", "A label such as Sc1 counts that element's sites, in the structure's order.", "Our list of phases has no other structure of this formula, so none was compared."], "caution": "Some of these results are doubtful; see the notes after them.", "structure": {"cell": {"a": 4.615, "c": 22.898}, "sites": [["Sc", "6c", 0, 0, 0.1154], ["Sc", "6c", 0, 0, 0.3688], ["Ni", "6c", 0, 0, 0.251], ["Ru", "3a", 0, 0, 0], ["In", "3b", 0, 0, 0.5]], "relaxed_in": "r²SCAN", "before_relaxation": {"source": "a calculated one from the Alexandria database", "space_group": "R-3m", "cell": {"a": 4.64, "c": 23.05}, "sites": [["Sc", "6c", 0, 0, 0.115], ["Sc", "6c", 0, 0, 0.3685], ["Ni", "6c", 0, 0, 0.2507], ["Ru", "3a", 0, 0, 0], ["In", "3b", 0, 0, 0.5]]}}, "values": {"formation_energy_eV_per_atom": -0.489, "energy_above_hull_meV_per_atom": 72, "cohesive_energy_eV_per_atom": 4.75, "band_gap_eV": 0.0, "states_at_fermi_level_per_eV_per_atom": 0.45, "unenhanced_sommerfeld_coefficient_mJ_per_K2_per_mol_of_atoms": 1.06, "density_g_per_cm3": 6.05, "volume_Å3_per_atom": 17.59, "magnetic_order": "ferromagnetic", "kind_of_order_is_decided_in_this_method": false, "net_moment_μB_per_formula_unit": 0.8, "dimensions_of_bonding": 3, "is_polar": false, "nearest_neighbours_Å": {"Sc–Ru": 2.64, "Sc–Ni": 2.7, "Sc–In": 2.91}, "neighbours": {"Sc1": "1 Ru at 2.64 Å, 4 Ni (3 at 2.77 and 1 at 3.11 Å), 3 In at 2.91 Å and 6 Sc (3 at 3.23 and 3 at 3.55 Å)", "Sc2": "4 Ni (1 at 2.70 and 3 at 2.87 Å), 3 Ru at 2.79 Å, 1 In at 3.00 Å and 6 Sc (3 at 3.12 and 3 at 3.23 Å)", "Ni": "8 Sc at 2.70 to 3.11 Å, 3 Ru at 3.26 Å and 3 In at 3.29 Å", "Ru": "8 Sc (2 at 2.64 and 6 at 2.79 Å) [cube]", "In": "8 Sc (6 at 2.91 and 2 at 3.00 Å) and 6 Ni at 3.29 Å"}, "lowest_mixture_of_other_formulas": [{"formula": "Sc2NiRu", "space_group": "P4/mmm", "share_of_atoms": 0.5, "formation_energy_eV_per_atom": -0.584, "structure_is_from": "OQMD"}, {"formula": "Sc5Ni2In4", "space_group": "Pbam", "share_of_atoms": 0.289, "formation_energy_eV_per_atom": -0.594, "structure_is_from": "the Materials Project"}, {"formula": "ScNi", "space_group": "Pm-3m", "share_of_atoms": 0.132, "formation_energy_eV_per_atom": -0.466, "structure_is_from": "the Materials Project"}, {"formula": "Sc8NiIn3", "space_group": "P6_3mc", "share_of_atoms": 0.079, "formation_energy_eV_per_atom": -0.453, "structure_is_by_analogy": true}], "energy_above_that_mixture_meV_per_atom": 72}, "notes_on_the_results": {"notes": ["The formation energy is relative to hcp Sc (ferromagnetic in r²SCAN, unlike the real metal; the moments lower that metal by about 40 meV per Sc atom), ferromagnetic fcc Ni, hcp Ru and tetragonal In.", "The magnetic order is undecided, since the lowest states are too close to rank with confidence. DFT often gives a metal weak moments that the real one lacks, so this one's may not be real."]}, "run_times": {"relaxation_and_ground_state": ["The learned potential PET-OMat, first guess at the structure, which DFT may not use (8 atoms): 9 s on 4 vCPUs (AMD EPYC).", "r²SCAN single point, 7 runs: from 9 s (8 atoms, 64 k-points, spin-polarised) to 61 s (16 atoms, 128 k-points, spin-polarised, light settings) on 4 vCPUs (Intel Xeon), summing to 4.0 min.", "r²SCAN single point, 5 runs (spin-polarised): from 19 s (8 atoms, 784 k-points) to 49 s (16 atoms, 392 k-points) on 16 vCPUs (Intel Xeon), summing to 2.4 min.", "r²SCAN relaxation (8 atoms, 256 k-points, spin-polarised, 5 steps): 16 s on 16 vCPUs (Intel Xeon).", "r²SCAN single point, 2 runs (16 atoms, 128 k-points, spin-polarised, light settings): 76 s each on 16 vCPUs (Intel Xeon).", "r²SCAN single point with band energies (8 atoms, 784 k-points, bands at 154 k-points, spin-polarised): 20 s on 16 vCPUs (Intel Xeon).", "Together these used 1.7 vCPU-hours."]}}